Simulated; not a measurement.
{"molecule": "CrOCl", "what": "The cross section and rate for the ionisation of chlorooxochromium by electrons, with its polarisability, in the gas", "formula": "ClCrO", "about": "Each species is calculated as one molecule in vacuum, in its lowest form found. Molecules are chosen to fill series, and some have never been made.", "series": ["The ions of MOCl, in the gas", "The ions of Cr(O)X, in the gas", "The ions of CrOₙCl, in the gas", "The ions of CrOClₙ, in the gas"], "method": {"structure": "The lowest form found of the neutral, a quartet, from starts that the learned potential OrbMol-v2 proposed. It was relaxed in ωB97X-D3(BJ), in PySCF.", "cross_section": "The binary-encounter-Bethe (BEB) model of Kim and Rudd (Phys. Rev. A 50, 3954), a formula with no fitted constant, on the binding and kinetic energies of Hartree–Fock orbitals from PySCF 2.15.1. Those are in def2-TZVP. The level with the largest share (75%) of the orbital that ωB97X-D3(BJ)'s ion lacks is moved to ωB97M-V's vertical ionisation energy, as is any that lies above that, and the others keep Hartree–Fock's energies, which are often too deep. The rates depend strongly on those levels, so they're rougher than the peak. It's the total over all the ions that a collision gives, but leaves out excitation followed by autoionisation. Orbitals of like energies are listed together. Atoms beyond Ne have that basis uncontracted, and SBKJC core potentials, after Huo and Kim (Chem. Phys. Lett. 319, 576). Ionisation from those cores is left out.", "on_G₀W₀'s_levels": "The same sum, on ωB97X-D3(BJ)'s orbitals in that basis, with their binding energies from PySCF's G₀W₀ (density-fitted, by analytic continuation), and with no level moved. Each estimates a band of the photoelectron spectrum, without spin–orbit coupling, though beyond about 20 eV a real band often breaks up into satellites. Levels that DFT puts deeper than 40 eV only keep DFT's energies, and are marked so. A level's make-up is Löwdin's, in the free atoms' orbitals. Each spin has levels of its own, which only roughly stand for the ion's multiplets.", "dipole_and_polarisability": "ωB97M-V without its VV10 term, in PySCF, with all electrons in x2c-TZVPPall and diffuse functions. The polarisability is the electronic part alone, from the dipole in small static fields."}, "checks_against_measurements": ["On 1 measured peak cross section of a transition metal's compound, BEB on Hartree–Fock's levels is off by 0.30 Å² (2.0%), but that is too few to judge. BEB on G₀W₀'s levels is off by 9.7%.", "The rates, and the cross sections away from the peak, aren't checked.", "On 23 measured first photoelectron bands of transition metals' compounds (mostly closed shells), G₀W₀ is off by a mean of 0.25 eV (2.6%) and at most 0.7 eV, which passes the limit of 5% that was set beforehand. Their deeper levels aren't checked.", "On 16 measured polarisabilities (of hydrides, halides, three metallocenes and OsO4), ωB97M-V is off by a mean of 0.31 Å³ (3.6%), which passes the limit of 6% that was set beforehand, as do its trends. It had no case like this one, so this counts as unchecked."], "doubts": ["Some of these results are doubtful; see the notes after them."], "vertical_ionisation_energy_eV": {"ωB97M-V": 9.52, "PBE0-D3(BJ)": 9.47, "r²SCAN-D4": 9.29, "B2GP-PLYP-D3(BJ)": 9.83, "CCSD(T)": 9.43}, "Hartree–Fock_orbitals_[binding_eV,kinetic_eV,electrons]": [[11.1, 73.3, 1, "moved to the ionisation energy"], [11.9, 46.4, 1], [12.0, 27.9, 1], [12.2, 22.6, 2], [12.6, 34.9, 1], [13.2, 28.3, 1], [13.9, 60.4, 1], [15.4, 112.2, 1], [15.9, 64.7, 2], [15.9, 140.9, 2], [17.4, 102.1, 1], [17.9, 71.8, 1], [28.5, 16.0, 2], [32.3, 82.5, 1], [36.2, 88.6, 1], [56.3, 82.8, 1], [57.8, 83.5, 1], [59.1, 80.3, 1], [67.5, 83.9, 3], [93.6, 45.4, 1], [101.8, 45.9, 1], [560.4, 794.5, 2]], "BEB_cross_section_Å²": {"10 eV": 0.0193, "12 eV": 0.109, "15 eV": 0.921, "20 eV": 2.56, "30 eV": 4.83, "50 eV": 6.8, "70 eV": 7.34, "100 eV": 7.35, "200 eV": 6.17, "500 eV": 3.83, "1000 eV": 2.38}, "its_peak": {"eV": 84, "Å²": 7.41}, "BEB_rate_coefficient_for_Maxwellian_electrons_m³_per_s": {"kT = 2 eV": {"value": 1.3e-16, "with_the_methods'_highest_and_lowest_ionisation_energies": [1.2e-16, 1.4e-16]}, "kT = 3 eV": {"value": 1.2e-15, "with_the_methods'_highest_and_lowest_ionisation_energies": [1.2e-15, 1.3e-15]}, "kT = 5 eV": {"value": 8.8e-15, "with_the_methods'_highest_and_lowest_ionisation_energies": [8.7e-15, 9e-15]}, "kT = 10 eV": {"value": 4.8e-14, "with_the_methods'_highest_and_lowest_ionisation_energies": [4.8e-14, 4.9e-14]}}, "on_G₀W₀'s_levels": {"G₀W₀_levels_[binding_eV,kinetic_eV,electrons,make-up]": [[9.5, 84.8, 1, "36% O 2p, 34% Cr 3d"], [11.3, 68.7, 2, "60% Cl 3p, 28% Cr 3d"], [11.9, 29.3, 1, "86% Cl 3p"], [12.0, 24.5, 1, "92% Cl 3p"], [12.0, 56.6, 1, "59% Cl 3p, 21% Cr 3d"], [12.3, 107.9, 1, "70% Cr 3d, 25% Cl 3p"], [12.4, 41.9, 1, "58% Cl 3p, 35% O 2p"], [12.6, 84.7, 1, "48% Cr 3d, 39% Cl 3p"], [13.4, 65.1, 2, "70% O 2p, 20% Cr 3d"], [13.4, 80.2, 2, "48% O 2p, 40% Cr 3d"], [13.8, 64.6, 1, "52% O 2p, 26% Cl 3p"], [14.5, 88.4, 1, "41% Cr 3d, 34% O 2p"], [24.5, 16.4, 2, "92% Cl 3s"], [28.2, 85.6, 1, "84% O 2s"], [29.0, 87.0, 1, "86% O 2s"], [52.6, 83.2, 2, "100% Cr 3p", "DFT's"], [54.4, 81.3, 1, "96% Cr 3p", "DFT's"], [57.1, 83.7, 3, "99% Cr 3p", "DFT's"], [83.4, 45.3, 1, "98% Cr 3s", "DFT's"], [86.9, 45.7, 1, "98% Cr 3s", "DFT's"], [523.8, 793.9, 2, "100% O 1s", "DFT's"]], "BEB_cross_section_Å²": {"10 eV": 0.0178, "12 eV": 0.143, "15 eV": 1.15, "20 eV": 2.99, "30 eV": 5.44, "50 eV": 7.61, "70 eV": 8.26, "100 eV": 8.31, "200 eV": 7.02, "500 eV": 4.36, "1000 eV": 2.71}, "its_peak": {"eV": 86, "Å²": 8.36}, "BEB_rate_coefficient_for_Maxwellian_electrons_m³_per_s": {"kT = 2 eV": 1.6e-16, "kT = 3 eV": 1.5e-15, "kT = 5 eV": 1e-14, "kT = 10 eV": 5.5e-14}, "agreement": "Its first level, at 9.51 eV, is within 1% of ωB97M-V's vertical ionisation energy. Its peak is 13% above that on Hartree–Fock's levels, and its rate at kT = 3 eV is 20% above theirs."}, "in_ωB97M-V": {"dipole_moment_D": 2.31, "mean_polarisability_Å³": 7.57}, "atoms_in_ωB97X-D3(BJ)_Å": "Cr 0.000 0.000 0.000; O -0.518 -1.483 -0.047; Cl 1.640 1.121 0.873", "notes_on_the_results": {"doubts": ["In the reference determinant of B2GP-PLYP-D3(BJ), CrOCl is a mixture of spins (⟨S²⟩ is 4.22, against 3.75 for a pure quartet), which makes B2GP-PLYP-D3(BJ) less sure.", "In ωB97M-V, CrOCl⁺ at the neutral's structure is a mixture of spins (⟨S²⟩ is 2.22, against 2.00 for a pure triplet), and no energy is corrected for that."]}, "run_times": ["ωB97X-D3(BJ) relaxations of a neutral species, with its vibrations, and its single points in four functionals and with spin–orbit coupling, and its ions at that structure, its Hartree–Fock orbitals and its dipole in small fields, in PySCF (3 atoms): 444 s on 4 vCPUs (AMD EPYC).", "ωB97X-D3(BJ) single points of a neutral and its cation, with the neutral's Hartree–Fock orbitals and G0W0 levels, in PySCF (3 atoms): 42 s on 4 vCPUs (AMD EPYC)."]}